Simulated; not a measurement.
{"formula": "Ca4Bi2O", "space_group": "I4/mmm", "property": "Raman spectrum", "method": {"name": "harmonic modes at Γ, from force constants by displacements in r²SCAN+rVV10, and Born charges and Raman tensors by perturbation theory in r²SCAN, with Placzek's formula for a powder's areas at 532 nm and 300 K, off resonance", "program": "The DFT code, with our own scripts for the modes, their symmetries and their areas", "known_error": "In our tests on 40 insulators, half of 110 measured Raman lines were met within 1.4%, and nine in ten within 7%; the line of largest area was the one that is measured strongest in 8 of 10 crystals (whose spectra we took from memory), and no efficiency was set against a measured one."}, "notes": ["Strongest means of largest area. Widths aren't calculated, and a narrow line may stand taller.", "The vibrations are calculated without spin–orbit coupling, which can shift them with such heavy atoms.", "The remaining notes are on the crystal's structure and ground state.", "Without spin–orbit coupling, the gap in r²SCAN+rVV10 of a compound of Pb, Bi or Po can be far wider than the real one, as it is in PbTe and Bi₂Te₃.", "With spin–orbit coupling a gap in r²SCAN+rVV10 is usually too narrow, so it needn't be nearer the real one than the gap without."], "caution": "Some of these results are doubtful; see the notes after them.", "values": {"lines_allowed_by_symmetry": 4, "strongest_line_cm-1": 163, "strongest_line_percent_of_area": 49, "strongest_line_efficiency_1e-9_per_cm_per_sr": 1300, "total_efficiency_1e-9_per_cm_per_sr": 2600, "lines": [{"frequency_cm-1": 63, "symmetry": "Eg", "area_percent_of_strongest": 27, "kinetic_energy_and_motion": "Bi 93%"}, {"frequency_cm-1": 92, "symmetry": "A1g", "area_percent_of_strongest": 43, "kinetic_energy_and_motion": "Bi 98%"}, {"frequency_cm-1": 150, "symmetry": "Eg", "area_percent_of_strongest": 35, "kinetic_energy_and_motion": "Ca 93%"}, {"frequency_cm-1": 163, "symmetry": "A1g", "area_percent_of_strongest": 100, "kinetic_energy_and_motion": "Ca 98%"}], "optical_modes_by_where_symmetry_allows_them": {"Raman": "2A1g + 2Eg", "infrared": "3A2u + 4Eu", "neither Raman nor infrared": "B2u"}, "mean_electronic_permittivity": 8.7}, "structure": {"cell": {"a": 4.716, "c": 16.418}, "sites": [["Ca", "4c", 0, 0.5, 0], ["Ca", "4e", 0, 0, 0.1631], ["Bi", "4e", 0, 0, 0.3594], ["O", "2a", 0, 0, 0]], "relaxed_in": "r²SCAN+rVV10", "starting_structure": "a calculated one from the Materials Project"}, "ground_state": {"method": "r²SCAN+rVV10", "program": "dft", "energy_above_hull_meV_per_atom": 0, "magnetic_order": "none"}, "notes_on_the_results": {"notes": ["The Raman tensors hadn't quite settled with the k-points and the real-space grids. The DFT code bounds their error by 17% of the largest entry, and a strength goes as their square.", "With a least direct gap of only 1.44 eV in r²SCAN+rVV10, the Raman strengths are rough, and in our test a gap of 1.2 eV gave ZnO the wrong strongest line. They grow fast as a gap narrows, so any error in the gap shows in them, and a laser of 2.33 eV that is near the real gap, or above it, gives other strengths, by resonance.", "A separate calculation of its harmonic spectrum, by frozen waves, found no imaginary mode at its own wavevectors."]}, "run_times": {"this_property": ["r²SCAN+rVV10 finite-difference Γ-point phonons with their ground state, 2 runs (7 atoms): 8.2 min (147 k-points) and 8.8 min (512 k-points) on 16 vCPUs.", "r²SCAN DFPT permittivity and Born charges with their ground state (7 atoms, 147 k-points, 384-point k-mesh for the field's response in a reduced basis): 94 s on 16 vCPUs (AMD EPYC).", "r²SCAN DFPT Raman tensors and χ⁽²⁾ with their ground state, 2 runs (7 atoms, 640-point k-mesh for the field's response in a reduced basis): 22 min (7×7×7 k-mesh) and 39 min (5×5×5 k-mesh) on 16 vCPUs.", "Together these used 21 vCPU-hours."]}}